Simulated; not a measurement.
{"film": "Pt", "face": "Pt(111)", "precursor": "Pt(CH3)3Cp", "co_reactants": ["N2H4"], "abbreviations": {"CpH": "cyclopentadiene, C5H6", "Cp": "cyclopentadienyl, C5H5"}, "about": "A calculated cycle of thermal atomic layer deposition (ALD), in growth on one face of the film itself, so it says nothing of nucleation on another material. Its values are calculated, and use a measurement only where they say so. The precursor and the process may never have been tried, and volatility wasn't calculated. * marks an adsorbed species, (g) a gas and (s) a solid. Formulas show which atoms are joined, and no multiple bonds.", "caveat": "In rev-vdW-DF2's tests of this slab with Cl, CO and an adatom, a finer k-mesh than the energies' moved an energy of adsorption by up to 0.02 eV (1.5%), a wider cell (where the site was the same) by 0.03 eV (1.7%), and more held layers by 0.04 eV (2.7%), where the percentages are of those energies' mean size.", "series": ["Thermal ALD on Pt(111) with N2H4, in which the metal's precursor changes", "Thermal ALD on Pt(111) from Pt(CH3)3Cp, in which the co-reactant changes", "Thermal ALD from Pt(CH3)3Cp and N2H4, in which the film or its face changes"], "conditions": "Pt(CH3)3Cp at 10 Pa for 2 s, then N2H4 at 100 Pa for 10 s, each followed by 5 s in vacuum.", "method": {"slab": "The slab was cut from the crystal at rev-vdW-DF2's lattice (a = 3.954 Å), and is 6.8 Å thick, with its lowest 50% of atoms held.", "dft": "Plane-wave PAW DFT in our DFT code. Each adsorbed fragment and each step was calculated alone on a slab about 11 to 14 Å wide. Learned potentials proposed poses and paths, and rev-vdW-DF2 gave the structures and the adsorbates' harmonic vibrations. r²SCAN+rVV10, optB88-vdW and RPBE are single points on those. optB88-vdW is close kin to rev-vdW-DF2, so their agreement shows little. RPBE has no dispersion, and can leave a molecule unbound on those structures, which acts as a false barrier to its landing, so its kinetics means little for bulky precursors.", "network": "The steps were listed by rule: the loss of each ligand, the scissions of small fragments, chosen transfers of H and of ligands, and the ways to volatile products. A step outside that list may be faster. A metal complex or silane that any of our cycles doses is taken only in the pose in which it lands, even where a step makes it on the face. Some have a form that is lower by 0.2 to about 2 eV, so such a step can be far too slow. A larger ligand breaks down only by the one or two routes that a rough search with the learned potential PET-MAD found easiest, and takes H in one order. That choice matters: for one Ru precursor, adding other cycles' carbon fragments cut the growth 7 to 600 times, and the precursor's own deposition thousands of times.", "rates": "Harmonic transition-state theory, on the adsorbates' own modes less a saddle's lowest, with those under 50 cm⁻¹ raised to that, and ideal gases with their full entropy. There's no tunnelling, and equivalent paths count once. Diffusion and a molecule's landing in its adsorbed state are assumed to have no barrier. An atom joins or leaves a solid, with no barrier, as a bare adatom. On a flat face a lone one usually lies well above the solid, so the last ligand may leave more easily at a real step or island. A metal atom can also do so with one of the face's O, as at a kink, and in a further run with one halogen. Either can give etching, which may or may not be real. Where DFT's layers of a compound film's own elements, or of Al or Zn, gather into islands, atoms also pass straight between those and the solids, which can speed etching as well as growth, though a step's values are a lone adatom's. Other atoms first have to leave theirs.", "simulation": "Our own mean-field rate equations, with 15 sites a nm² and nothing fitted to measurements, ran from the clean face for up to 100 cycles. Residues can go on building up for thousands, so even a growth that isn't marked as still changing may later fall, or stop. By-products never return, one with a metal, Si or B but no C or H leaves no faster than its vapour pressure in that functional allows (where it isn't also a reactant, and the calculated solids and 100 Pa of O2 can make it up; RPBE's is often many powers of ten above the others', and can give false etching), and the face keeps its structure. In a cycle, residues stay on top and block the face, and a solid that their chemical potentials favour is only noted. The precursor was also run by itself, on the steps that all its cycles on this face share, and once more with its metal's carbides, nitrides, oxides and phosphides free to grow and one atomic layer of the film within reach. Any carbon of its own can also become graphite, with no barrier, in a third such run, and in no other. In those three its own O, and its N except on a nitride, are crowded as its other fragments are. No other solid has a surface of its own, so the model can miss the growth of an oxide that ends a real window. The cycles ended sooner only where they repeated exactly, or were very slow to integrate. Any others are marked as still changing if their deposit varied by over 5% plus 0.005 atoms a nm² in the last 30, unless they swing. A swing's mean can depend on the time steps. Bare foreign adatoms that are under 1e-20 a site name no solid, unless the face also holds islands of them, or bare carbon chains.", "crowding": "A fragment's binding weakens as in DFT's layers of it, or of one with the same two or more atoms other than H, and steeply beyond the densest, which a small cell can make too sharp for a large ligand. Any other, and NH3, is raised by the layer's spreading pressure times its van der Waals footprint, and if it's volatile by at most its binding. Any attraction in DFT's layers is left out, unless single atoms gather into islands. A gas with a calculated vapour pressure counts as volatile above 1e-4 Pa, a sharp switch that can itself start or stop the growth. Only this cycle's own layers lend their curves, so another cycle on this face may crowd the same fragment differently. A molecule that may lie on top of the layer takes almost no room, so one that evaporates slowly can pile up past a layer. A metal complex's saddle is raised as its reactants are, and any other by the mean of its two sides. There are no hydrogen bonds between unlike species, so NH3 and H2O are hindered too much. In 5678 of our rev-vdW-DF2 calculations of a fragment or a saddle in a layer of another, made after this rule was chosen, the mean rise was 0.52 eV, and 0.80 eV by this rule, whose mean error was 0.50 eV (77% of the rises' mean size). 40% of those layers were of O, CO, Cl or F, and 75% on pure metals. A full layer can jam, since a step's products need their whole size in it, which can give a false lack of growth. Growth can be very sensitive to those sizes: making one residue 7% smaller cut one cycle's a hundredfold, and giving fragments that differ only in H their own sizes, in place of one, moved some onsets by over 200 K, in several functionals alike. The model also assumes that H crowds only H, that bare metal atoms crowd only each other, that a co-reactant's own O, N, halogen, Si, B, Al or Zn species crowd only each other (but for O beside a halide or oxide precursor), and that all the rest crowd each other. In DFT's layers those groups do crowd each other. The assumption stands in for a real layer's defects and for reactions on top of it, so the groups' amounts can add up to more than a real face holds. One further run has a single group. Where a layer was calculated in two cells, and its lone fragment binds more strongly in the wider one than in the narrower, that gain is left out, as is any smaller repulsion."}, "checks_against_measurements": ["This model missed our pass mark against published processes (70% of each outcome right, and temperatures within 50 K, better than guessing their median and 75% in order). So did an earlier version, whose cases guided its changes. It ran at its own doses, on flat faces, and is fitted to no case, but wasn't built blind to any. Growth counted, self-limited or not, at any temperature that the paper tried, unless one foreign solid stayed favoured. The figures are rev-vdW-DF2's. Its new cases are too few for a pass. Of 6 processes that grew the metal, it grew it in 3, but all of those are just old cases with one more dose. In 6 that grew an oxide or a nitride, it grew no metal, but nothing else either. For 7 precursors, its temperatures of decomposition were a mean 219 K from the published ones (42% of the absolute temperature; +162 K with its sign), or 120 K (23%; +40 K) if their carbon can become graphite, against 85 K for guessing their median. Many of the published ones are only upper bounds, and one is disputed. On the old cases, which are no test of the changes, it grew the metal in 19 of the 24 that did (RPBE in 4, and rev-vdW-DF2 in 2 if every adsorbate crowds every other), and wrongly in 3 of the 11 that didn't. It was off by 78 K (16%; +58 K) in 18 lowest reported temperatures of growth, against 47 K for guessing, and by 267 K (50%; +255 K) in 8 of decomposition, or 126 K (24%; +37 K) with graphite, against 86 K. Temperatures outside 50 to 650 °C count as those ends, and without graphite 9 of the 15 precursors didn't decompose below 650 °C. Most of the processes that grew the metal burn the ligands of Ru, Rh or Ir, and none confirms the model's growth from a chloride, or of a silicide or an aluminide.", "The model also missed our pass mark on published processes for Co, Cu, Ni, Pt, W and four nitrides, with no silicide or aluminide among them. They were listed beforehand, but the model was then changed after runs on closely related cycles, and a few weren't calculated. In rev-vdW-DF2 it grew the metal in 13 of 15 that did (7 if every adsorbate crowds every other, and 4 in RPBE), though two of those were only a Cu precursor's own decomposition. The count stayed at 13 until more of nitrogen's steps were added, which made it 14, but that came after these results had been seen, so the gain is no test. It grew the metal in just 2 of 12 more that had been set aside as poorer tests. It grew a conducting nitride in 2 of 10 that did, and only from 450 °C. Of 28 that gave an oxide, another nitride or nothing, it wrongly grew the conductor in 11 (4 with that crowding), and nothing in 14. With O₂ or O₃ as the only co-reactant, all 12 processes of Co, Cu, Ni and W really gave oxides, but it gave the metal in 7. It was off by a mean 122 K (23% of the absolute temperature; +89 K with its sign) in 11 lowest reported temperatures of growth, most of all on the nitrides, against 79 K for guessing their median. In 11 temperatures of decomposition, many only bounds and none on Cu or Ni, it was off by 264 K (51%; +264 K), or 135 K (26%; +84 K) with graphite, against 66 K. Those figures count as 650 °C the 2 that didn't grow below that, and the 7 that didn't decompose (1 with graphite).", "Against the tabulated enthalpies of 26 whole reactions of 12 precursors (halides, carbonyls and RuO₄), for each molecule of precursor, the mean absolute error was 1.57 eV (47% of the mean size) in rev-vdW-DF2, 1.59 (47%) in r²SCAN+rVV10, 1.94 (57%) in optB88-vdW and 1.76 (52%) in RPBE. Every one was too far uphill in every method, so the methods' spread doesn't show this error. VASP repeated three of them in all but RPBE, and was a further 0.05 to 0.36 eV uphill (2% to 13% of the error). In rev-vdW-DF2, 93 differences between them of over 0.3 eV (5.1 on average) were 15% off, and 95% had the right sign. So rev-vdW-DF2 missed our pass mark (0.5 eV and 15%). For 3 that burn two precursors' ligands, the mean absolute error was 5.53 eV (8.9% of the mean size) in rev-vdW-DF2, 4.46 (7.1%) in r²SCAN+rVV10, 5.67 (9.1%) in optB88-vdW and 4.88 (7.8%) in RPBE. So rev-vdW-DF2 missed our pass mark (the same).", "Against 15 barriers of small molecules on Ru, Rh, Ir and NiAl, derived from measurements (three are those of functionals that match molecular beams, one of them RPBE), the mean absolute error was 0.41 eV (46% of the mean size) in rev-vdW-DF2, 0.50 (55%) in r²SCAN+rVV10, 0.35 (39%) in optB88-vdW and 0.16 (18%) in RPBE. On average rev-vdW-DF2 put the 7 from the gas 0.56 eV (77%) too low, the 5 splittings on the surface 0.29 eV (31%) too low and the 3 recombinations 0.28 eV (22%) too high. In rev-vdW-DF2, 29 differences between them of over 0.2 eV (0.87 on average) were 58% off, and 86% had the right sign. So rev-vdW-DF2 missed our pass mark (0.2 eV and 25%, with differences under 50% off and 85% right in sign). RPBE met it. Trends between faces are barely tested. No measured case had a halogen, a precursor or a large ligand, or was on Mo or a silicide.", "Against 9 binding energies of H, O and small molecules on Ru, Rh and Ir, derived from measurements, the mean absolute error was 0.33 eV (29% of the mean size) in rev-vdW-DF2, 0.49 (43%) in r²SCAN+rVV10, 0.33 (29%) in optB88-vdW and 0.29 (25%) in RPBE. In rev-vdW-DF2, all of them were too strong. RPBE's error is mostly that of NH₃ and two alkanes, which it binds too weakly or not at all. In rev-vdW-DF2, 7 differences between them of over 0.2 eV (0.61 on average) were 25% off, and 100% had the right sign. So rev-vdW-DF2 missed our pass mark (0.2 eV and 25%, with differences under 50% off and 85% right in sign). Trends between faces are barely tested. No measured case had a halogen, a precursor or a large ligand, or was on Mo or a compound."], "this_network": {"fragments": 68, "steps": {"with a saddle": 93, "with no saddle on their lowest proposed path": 4, "with an estimated top": 4}, "layers": 13}, "how_steps_are_given": "Each functional's list is the reaction energy and the barrier (electronic, in eV), and log10 of the rate constant per second at 200, 300 and 400 °C. All are for the bare face, and count from reactants that lie apart, so crowding changes them. A rate is the constant times each reactant's coverage, and a landing's is for one site at its dose's pressure. The bonds and the prefactor are rev-vdW-DF2's, and the prefactor goes with the electronic barrier at 300 °C. The lists of fastest steps rank only scissions, chosen transfers and desorption, and not additions or most other reverse steps, which may be faster.", "cycle": {"simulation": "rev-vdW-DF2's at 400 °C", "outcome": "self-limited growth", "its last cycle's balance for each Pt atom, to two figures, without traces but with side reactions, which an endless supply of gas can make huge": "Pt(CH3)3Cp(g) + 470000 N2H4(g) → Pt(s) + 67000 NHNH(g) + 7.9 HCN(g) + 860000 H2(g) + 400000 N2(g) + 0.13 CH4(g) + 9800 NH3(g)", "route": "One closed route along that cycle's net flows, for one unit of Pt. Others run beside it, so its net reaction needn't be the balance.", "net": {"reaction": "Pt(CH3)3Cp(g) + 8 N2H4(g) → Pt(s) + 8 HCN(g) + 7 H2(g) + 8 NH3(g)", "electronic energy, and free energy at 200, 300 and 400 °C with each gas at 1 bar, in eV": {"rev-vdW-DF2": [1.17, -10.47, -12.42, -14.39], "r²SCAN+rVV10": [2.02, -9.62, -11.57, -13.54], "optB88-vdW": [0.41, -11.24, -13.19, -15.16], "RPBE": [-0.58, -12.22, -14.17, -16.15]}, "agreement": "The functionals agree on the sign at 300 °C, where they differ by up to 2.60 eV, or 20% of its mean size.", "by_other_methods": {"about": "Enthalpy at 298 K, partly from measurement. The gases and the solid's free atoms are in each method, in Gaussians, with rev-vdW-DF2's vibrations. The atoms condense by their elements' measured enthalpies of sublimation (CRC Handbook, 2000), and a compound forms from its elements in rev-vdW-DF2. It has no spin–orbit coupling, whose lowering of a heavy atom would put deposition further downhill. No rate or simulation uses it. Against the tabulated enthalpies of 12 reductions of gaseous halides and oxides by H₂, the mean absolute error was 0.46 eV (20% of the mean size) in ωB97M-V, 0.55 (23%) in ωB97M(2) and 0.35 (15%) in CCSD(T). So ωB97M-V missed our pass mark (0.5 eV and 15%). On the 26 reactions by which the slabs' methods were checked, the mean absolute error was 0.72 eV (21% of the mean size) in ωB97M-V, 0.85 (25%) in ωB97M(2) and 0.32 (9.4%) in CCSD(T). On the 3 that burn ligands, the mean absolute error was 1.68 eV (2.7% of the mean size) in ωB97M-V, 1.68 (2.7%) in ωB97M(2) and 0.32 (2.1%) in CCSD(T) (on the 1 that gave a value). No scored case had Rh or Ir.", "enthalpy_at_25_°C_eV": {"CCSD(T)": -3.39, "ωB97M-V": -2.32, "ωB97M(2)": -2.72}}}, "doses": [{"dose": "Pt(CH3)3Cp", "sum": "Pt(CH3)3Cp(g) + 4 N* → Pt(s) + CCHCHC* + 4 HCN(g) + 4 H2(g)", "steps": [{"step": "Pt(CH3)3Cp(g) → Pt(CH3)3(Cp)*", "rev-vdW-DF2": [-1.28, 0.0, 3.7, 3.6, 3.6], "r²SCAN+rVV10": [-1.66, 0.0, 3.7, 3.6, 3.6], "optB88-vdW": [-1.28, 0.0, 3.7, 3.6, 3.6], "RPBE": [0.25, 0.25, -4.5, -3.9, -3.4]}, {"step": "Pt(CH3)3(Cp)* → Pt(cyclo[CCHCHCHCH])(CH3)3* + H*", "rev-vdW-DF2": [-1.62, 0.56, 8.0, 8.9, 9.5], "r²SCAN+rVV10": [-1.93, 0.63, 7.3, 8.3, 9.0], "optB88-vdW": [-1.46, 0.52, 8.5, 9.3, 9.8], "RPBE": [-0.66, 0.57, 8.0, 8.8, 9.4], "bonds_at_the_saddle": "C–H 1.51 Å", "log10_prefactor": 13.8}, {"step": "Pt(cyclo[CCHCHCHCH])(CH3)3* → Pt(CH3)3* + cyclo[CCHCHCHCH]*", "rev-vdW-DF2": [-0.04, 0.33, 9.7, 10.3, 10.8], "r²SCAN+rVV10": [-0.11, 0.39, 9.1, 9.8, 10.4], "optB88-vdW": [-0.04, 0.21, 11.0, 11.4, 11.7], "RPBE": [-0.24, 0.08, 12.4, 12.5, 12.7], "bonds_at_the_saddle": "Pt–C 2.79 Å", "log10_prefactor": 13.3}, {"step": "cyclo[CCHCHCHCH]* → CHCHCHCHC*", "rev-vdW-DF2": [-0.52, 1.26, 0.5, 2.8, 4.4], "r²SCAN+rVV10": [-0.66, 1.33, -0.3, 2.1, 3.8], "optB88-vdW": [-0.46, 1.23, 0.7, 3.0, 4.5], "RPBE": [-0.45, 1.21, 1.0, 3.2, 4.7], "bonds_at_the_saddle": "C–C 2.04 Å", "log10_prefactor": 13.8}, {"step": "Pt(CH3)3* → Pt(CH3)2* + CH3*", "rev-vdW-DF2": [-0.18, 0.66, 6.1, 7.2, 8.0], "r²SCAN+rVV10": [-0.26, 0.62, 6.6, 7.6, 8.3], "optB88-vdW": [-0.16, 0.71, 5.6, 6.8, 7.7], "RPBE": [-0.17, 0.88, 3.8, 5.3, 6.4], "bonds_at_the_saddle": "Pt–C 2.17 Å", "log10_prefactor": 13.0}, {"step": "CHCHCHCHC* → CCHCHCHC* + H*", "rev-vdW-DF2": [-0.16, 0.6, 8.5, 9.4, 10.1], "r²SCAN+rVV10": [-0.11, 0.57, 8.8, 9.7, 10.3], "optB88-vdW": [-0.2, 0.63, 8.1, 9.1, 9.9], "RPBE": [-0.37, 0.58, 8.7, 9.6, 10.2], "bonds_at_the_saddle": "C–H 1.43 Å", "log10_prefactor": 14.7}, {"step": "CCHCHCHC* → CHCHCHC* + C*", "rev-vdW-DF2": [1.64, -4.7, -1.7, 0.4], "r²SCAN+rVV10": [0.42, 1.47, -2.9, -0.3, 1.6], "optB88-vdW": [0.72, 1.75, -5.9, -2.7, -0.4], "RPBE": [0.83, 1.87, -7.1, -3.7, -1.3], "bonds_at_the_saddle": "C–C 2.22 Å", "log10_prefactor": 12.7}, {"step": "CHCHCHC* → CCHCHC* + H*", "rev-vdW-DF2": [-0.17, 0.46, 9.1, 9.7, 10.2], "r²SCAN+rVV10": [-0.39, 0.29, 10.9, 11.2, 11.5], "optB88-vdW": [0.06, 0.71, 6.5, 7.6, 8.4], "RPBE": [0.11, 0.77, 5.8, 7.1, 7.9], "bonds_at_the_saddle": "C–H 1.51 Å", "log10_prefactor": 13.8}, {"step": "Pt(CH3)2* → Pt(CH3)* + CH3*", "note": "Its lowest proposed path had no saddle. Any further barrier is the height of a pose on that path over the lowest one.", "rev-vdW-DF2": [-0.04, 0.41, 8.5, 9.1, 9.6], "r²SCAN+rVV10": [-0.14, 0.34, 9.2, 9.8, 10.2], "optB88-vdW": [-0.01, 0.45, 8.0, 8.8, 9.3], "RPBE": [0.06, 0.61, 6.4, 7.4, 8.2], "log10_prefactor": 12.8}, {"step": "Pt(CH3)* → Pt* + CH3*", "note": "Its lowest proposed path had no saddle. Any further barrier is the height of a pose on that path over the lowest one.", "rev-vdW-DF2": [0.22, 5.6, 6.7, 7.5], "r²SCAN+rVV10": [0.2, 5.6, 6.8, 7.6], "optB88-vdW": [0.18, 5.6, 6.8, 7.5], "RPBE": [0.38, 0.86, 3.3, 4.8, 5.9], "log10_prefactor": 12.4}, {"step": "CH3* → CH2* + H*", "times": "3", "rev-vdW-DF2": [0.09, 0.7, 5.6, 6.7, 7.5], "r²SCAN+rVV10": [-0.02, 0.63, 6.4, 7.3, 8.0], "optB88-vdW": [0.22, 0.83, 4.2, 5.6, 6.5], "RPBE": [0.28, 0.88, 3.7, 5.2, 6.2], "bonds_at_the_saddle": "C–H 1.54 Å", "log10_prefactor": 12.9}, {"step": "CH2* → CH* + H*", "times": "3", "rev-vdW-DF2": [-0.62, 0.18, 12.1, 12.3, 12.4], "r²SCAN+rVV10": [-0.77, 0.08, 13.0, 13.1, 13.1], "optB88-vdW": [-0.5, 0.28, 11.0, 11.3, 11.6], "RPBE": [-0.52, 0.27, 11.2, 11.5, 11.7], "bonds_at_the_saddle": "C–H 1.35 Å", "log10_prefactor": 13.9}, {"step": "CH* → C* + H*", "times": "3", "rev-vdW-DF2": [0.46, 1.2, 1.6, 3.6, 5.1], "r²SCAN+rVV10": [0.29, 1.1, 2.6, 4.5, 5.8], "optB88-vdW": [0.55, 1.3, 0.5, 2.8, 4.4], "RPBE": [0.61, 1.36, -0.1, 2.2, 3.9], "bonds_at_the_saddle": "C–H 1.54 Å", "log10_prefactor": 14.2}, {"step": "C* + N* → CN*", "times": "4", "rev-vdW-DF2": [0.15, 1.71, -4.8, -1.7, 0.5], "r²SCAN+rVV10": [0.35, 1.79, -5.7, -2.4, -0.1], "optB88-vdW": [0.03, 1.73, -5.1, -1.9, 0.4], "RPBE": [-0.08, 1.77, -5.5, -2.2, 0.1], "bonds_at_the_saddle": "C–N 1.68 Å", "log10_prefactor": 13.3}, {"step": "CN* + H* → HCN*", "times": "4", "rev-vdW-DF2": [-0.1, 0.88, 3.5, 5.2, 6.4], "r²SCAN+rVV10": [0.1, 0.98, 2.4, 4.3, 5.6], "optB88-vdW": [-0.22, 0.86, 3.7, 5.4, 6.5], "RPBE": [-0.24, 0.85, 3.8, 5.4, 6.5], "bonds_at_the_saddle": "C–H 1.35 Å", "log10_prefactor": 12.9}, {"step": "HCN* → HCN(g)", "times": "4", "rev-vdW-DF2": [1.12, 1.12, 5.1, 7.1, 8.5], "r²SCAN+rVV10": [1.36, 1.36, 2.6, 5.0, 6.7], "optB88-vdW": [1.07, 1.07, 5.7, 7.6, 8.9], "RPBE": [0.47, 0.47, 12.1, 12.8, 13.1], "log10_prefactor": 17.0}, {"step": "2 H* → H2*, with no saddle by assumption", "times": "4", "note": "Many starts of H2* fell apart as they relaxed on the learned potential PET-MAD, so the simulation lets it split and rejoin with no saddle, beside any path that has one. DFT didn't test that.", "reaction_energy_eV": {"rev-vdW-DF2": 0.86, "r²SCAN+rVV10": 1.13, "optB88-vdW": 0.69, "RPBE": 0.65}}, {"step": "H2* → H2(g)", "times": "4", "rev-vdW-DF2": [0.06, 0.06, 11.6, 11.6, 11.5], "r²SCAN+rVV10": [0.08, 0.08, 11.4, 11.4, 11.3], "optB88-vdW": [0.07, 0.07, 11.5, 11.5, 11.4], "RPBE": [-0.04, 0.0, 12.7, 12.4, 12.3], "log10_prefactor": 12.1}, {"step": "Pt* → Pt(s)", "reaction_energy_eV": {"rev-vdW-DF2": -1.16, "r²SCAN+rVV10": -1.13, "optB88-vdW": -1.11, "RPBE": -1.03}}]}, {"dose": "N2H4", "sum": "CCHCHC* + 8 N2H4(g) → 4 HCN(g) + 3 H2(g) + 8 NH3(g) + 4 N*", "steps": [{"step": "N2H4(g) → N2H4*", "times": "8", "rev-vdW-DF2": [-1.53, 0.0, 5.2, 5.1, 5.1], "r²SCAN+rVV10": [-1.74, 0.0, 5.2, 5.1, 5.1], "optB88-vdW": [-1.52, 0.0, 5.2, 5.1, 5.1], "RPBE": [-0.76, 0.0, 5.2, 5.1, 5.1]}, {"step": "N2H4* → NH2NH* + H*", "times": "8", "rev-vdW-DF2": [-0.03, 0.79, 5.1, 6.2, 7.0], "r²SCAN+rVV10": [-0.27, 0.74, 5.5, 6.6, 7.4], "optB88-vdW": [0.11, 0.86, 4.3, 5.6, 6.5], "RPBE": [0.37, 1.05, 2.3, 3.9, 5.1], "bonds_at_the_saddle": "N–H 1.57 Å", "log10_prefactor": 13.1}, {"step": "NH2NH* → NH2* + NH*", "times": "8", "rev-vdW-DF2": [-0.77, 0.95, 5.2, 6.8, 8.0], "r²SCAN+rVV10": [-0.89, 1.06, 4.0, 5.8, 7.1], "optB88-vdW": [-0.76, 0.91, 5.6, 7.2, 8.3], "RPBE": [-0.72, 0.89, 5.8, 7.3, 8.4], "bonds_at_the_saddle": "N–N 2.36 Å", "log10_prefactor": 15.2}, {"step": "NH2* + NH* → NH3* + N*", "times": "8", "rev-vdW-DF2": [-0.21, 0.96, 4.4, 6.0, 7.1], "r²SCAN+rVV10": [-0.16, 1.11, 2.9, 4.7, 6.0], "optB88-vdW": [-0.23, 0.93, 4.8, 6.3, 7.4], "RPBE": [-0.38, 0.83, 5.8, 7.2, 8.1], "bonds_at_the_saddle": "N–H 1.17 Å, N–H 1.57 Å", "log10_prefactor": 14.5}, {"step": "NH3* → NH3(g)", "times": "8", "rev-vdW-DF2": [1.19, 1.19, 3.8, 5.8, 7.1], "r²SCAN+rVV10": [1.36, 1.36, 2.0, 4.2, 5.8], "optB88-vdW": [1.17, 1.17, 4.1, 6.0, 7.3], "RPBE": [0.62, 0.62, 9.9, 10.8, 11.4], "log10_prefactor": 16.2}, {"step": "CCHCHC* + H* → CHCHCHC*", "rev-vdW-DF2": [0.17, 0.63, 6.0, 7.2, 8.1], "r²SCAN+rVV10": [0.39, 0.68, 5.5, 6.8, 7.8], "optB88-vdW": [-0.06, 5.9, 7.1, 8.0], "RPBE": [-0.11, 0.66, 5.7, 7.0, 7.9], "bonds_at_the_saddle": "C–H 1.51 Å", "log10_prefactor": 12.8}, {"step": "CHCHCHC* → CHCHC* + CH*", "rev-vdW-DF2": [-0.14, 1.16, 1.1, 3.1, 4.5], "r²SCAN+rVV10": [-0.37, 1.09, 1.8, 3.7, 5.1], "optB88-vdW": [0.01, 1.35, -0.9, 1.5, 3.2], "RPBE": [0.04, 1.41, -1.5, 0.9, 2.7], "bonds_at_the_saddle": "C–C 2.03 Å", "log10_prefactor": 13.3}, {"step": "CHCHC* → C2H2* + C*", "rev-vdW-DF2": [-0.11, 1.31, -0.1, 2.3, 3.9], "r²SCAN+rVV10": [-0.22, 1.37, -0.7, 1.8, 3.5], "optB88-vdW": [-0.08, 1.28, 0.2, 2.5, 4.1], "RPBE": [-0.05, 1.3, 0.0, 2.3, 4.0], "bonds_at_the_saddle": "C–C 2.11 Å", "log10_prefactor": 13.8}, {"step": "C2H2* → 2 CH*", "note": "Its lowest proposed path had no saddle. Any further barrier is the height of a pose on that path over the lowest one.", "rev-vdW-DF2": [-0.65, 0.93, 3.4, 5.0, 6.2], "r²SCAN+rVV10": [-0.79, 0.89, 3.8, 5.3, 6.5], "optB88-vdW": [-0.61, 0.97, 3.0, 4.7, 5.9], "RPBE": [-0.66, 0.95, 3.2, 4.8, 6.0], "log10_prefactor": 13.2}, {"step": "CH* → C* + H*", "times": "3", "values": "as above"}, {"step": "C* + N* → CN*", "times": "4", "values": "as above"}, {"step": "CN* + H* → HCN*", "times": "4", "values": "as above"}, {"step": "HCN* → HCN(g)", "times": "4", "values": "as above"}, {"step": "2 H* → H2*, with no saddle by assumption", "times": "3", "values": "as above"}, {"step": "H2* → H2(g)", "times": "3", "values": "as above"}]}]}, "competing_reactions": {"fastest_steps_of_each_reactant_and_ligand": {"Pt(CH3)3(Cp)*": [{"step": "Pt(CH3)3(Cp)* → Pt(cyclo[CCHCHCHCH])(CH3)3* + H*", "values": "as above"}, {"step": "Pt(CH3)3(Cp)* → Pt(CH3)3* + (Cp)*", "note": "Its top isn't a converged saddle, but is held where a learned potential's was.", "rev-vdW-DF2": [-2.43, 0.56, 7.5, 8.5, 9.1], "r²SCAN+rVV10": [-2.7, 0.49, 8.2, 9.1, 9.6], "optB88-vdW": [-2.38, 0.6, 7.0, 8.1, 8.8], "RPBE": [-1.78, 0.92, 3.7, 5.3, 6.4], "log10_prefactor": 13.4}, {"step": "Pt(CH3)3(Cp)* + H* → Pt(CH3)3* + CpH*", "note": "Its top isn't a converged saddle, but is held where a learned potential's was.", "rev-vdW-DF2": [-2.26, 6.8, 8.1, 8.9], "r²SCAN+rVV10": [-2.42, 0.7, 6.6, 7.9, 8.8], "optB88-vdW": [-2.32, 0.7, 6.6, 7.9, 8.8], "RPBE": [-1.77, 0.79, 5.6, 7.0, 8.1], "log10_prefactor": 14.0}, {"step": "Pt(CH3)3(Cp)* → Pt(CH3)3Cp(g)", "rev-vdW-DF2": [1.28, 1.28, 4.8, 7.1, 8.7], "r²SCAN+rVV10": [1.66, 1.66, 0.8, 3.8, 5.8], "optB88-vdW": [1.28, 1.28, 4.8, 7.1, 8.7], "RPBE": [-0.25, 0.0, 13.0, 13.1, 13.1], "log10_prefactor": 18.4}], "N2H4*": [{"step": "N2H4* → 2 NH2*", "note": "Its top isn't a converged saddle, but is held where a learned potential's was.", "rev-vdW-DF2": [-0.7, 0.58, 7.0, 7.9, 8.5], "r²SCAN+rVV10": [-0.93, 0.61, 6.6, 7.6, 8.3], "optB88-vdW": [0.59, 6.9, 7.8, 8.5], "RPBE": [-0.38, 0.77, 4.9, 6.2, 7.1], "log10_prefactor": 13.0}, {"step": "N2H4* → NH2NH* + H*", "values": "as above"}, {"step": "N2H4* → N2H4(g)", "rev-vdW-DF2": [1.53, 1.53, 0.9, 3.6, 5.4], "r²SCAN+rVV10": [1.74, 1.74, -1.3, 1.7, 3.8], "optB88-vdW": [1.52, 1.52, 1.1, 3.7, 5.5], "RPBE": [0.76, 0.76, 9.1, 10.3, 11.1], "log10_prefactor": 17.0}], "CH3*": [{"step": "CH3* → CH2* + H*", "values": "as above"}, {"step": "CH3* → CH3(g)", "rev-vdW-DF2": [2.28, 2.28, -7.2, -3.2, -0.5], "r²SCAN+rVV10": [2.24, 2.24, -6.8, -2.9, -0.2], "optB88-vdW": [2.25, 2.25, -6.9, -3.0, -0.3], "RPBE": [1.75, 1.75, -1.6, 1.4, 3.5], "log10_prefactor": 16.8}], "(Cp)*": [{"step": "(Cp)* → cyclo[CCHCHCHCH]* + H*", "rev-vdW-DF2": [0.78, 1.35, 0.6, 2.9, 4.5], "r²SCAN+rVV10": [0.66, 1.3, 1.1, 3.3, 4.9], "optB88-vdW": [0.89, 1.45, -0.5, 2.0, 3.7], "RPBE": [0.88, 1.46, -0.6, 1.9, 3.7], "bonds_at_the_saddle": "C–H 1.68 Å", "log10_prefactor": 14.7}, {"step": "(Cp)* → CHCHCHCHCH*", "rev-vdW-DF2": [0.36, 1.44, -1.4, 1.2, 3.0], "r²SCAN+rVV10": [0.25, 1.44, -1.5, 1.1, 3.0], "optB88-vdW": [0.42, 1.52, -2.2, 0.5, 2.4], "RPBE": [0.45, 1.54, -2.5, 0.3, 2.2], "bonds_at_the_saddle": "C–C 2.06 Å", "log10_prefactor": 13.8}]}, "the_precursor_alone": {"about": "One dose and purge of the precursor on the clean face at 400 °C, in rev-vdW-DF2's simulation.", "gases_given_off_less_taken_up_per_nm2": {"H2(g)": 9.4, "Pt(CH3)3Cp(g)": -2.0, "CH4(g)": 0.28}, "left_on_each_nm2": {"CCHCHC*": 3.2, "CCHCHCHC*": 0.57, "C*": 0.14}, "one_of_its_routes": "Pt(CH3)3Cp(g) → Pt(s) + CCHCHCHC* + 3/4 CCHCHC* + 19/4 H2(g)", "steps": [{"step": "Pt(CH3)3Cp(g) → Pt(CH3)3(Cp)*", "values": "as above"}, {"step": "Pt(CH3)3(Cp)* → Pt(cyclo[CCHCHCHCH])(CH3)3* + H*", "values": "as above"}, {"step": "Pt(cyclo[CCHCHCHCH])(CH3)3* → Pt(CH3)3* + cyclo[CCHCHCHCH]*", "values": "as above"}, {"step": "cyclo[CCHCHCHCH]* → CHCHCHCHC*", "values": "as above"}, {"step": "Pt(CH3)3* → Pt(CH3)2* + CH3*", "values": "as above"}, {"step": "CHCHCHCHC* → CCHCHCHC* + H*", "values": "as above"}, {"step": "Pt(CH3)2* → Pt(CH3)* + CH3*", "values": "as above"}, {"step": "Pt(CH3)* → Pt* + CH3*", "values": "as above"}, {"step": "CH3* → CH2* + H*", "times": "3", "values": "as above"}, {"step": "CH2* → CH* + H*", "times": "3", "values": "as above"}, {"step": "CH* → C* + H*", "times": "9/4", "values": "as above"}, {"step": "CH* + C* → CHC*", "times": "3/4", "rev-vdW-DF2": [0.85, 1.52, -3.2, -0.4, 1.6], "r²SCAN+rVV10": [1.0, 1.57, -3.8, -0.9, 1.2], "optB88-vdW": [0.84, 1.59, -4.0, -1.1, 1.0], "RPBE": [0.84, 1.65, -4.6, -1.5, 0.6], "bonds_at_the_saddle": "C–C 1.52 Å", "log10_prefactor": 13.0}, {"step": "CHC* + H* → C2H2*", "times": "3/4", "rev-vdW-DF2": [-0.66, 5.6, 6.9, 7.7], "r²SCAN+rVV10": [-0.5, 0.74, 4.6, 6.0, 7.0], "optB88-vdW": [-0.78, 0.61, 5.9, 7.1, 8.0], "RPBE": [-0.79, 0.6, 6.1, 7.2, 8.0], "bonds_at_the_saddle": "C–H 1.58 Å", "log10_prefactor": 12.5}, {"step": "C2H2* + C* → CHCHC*", "times": "3/4", "rev-vdW-DF2": [0.11, 1.41, -1.6, 1.0, 2.8], "r²SCAN+rVV10": [0.22, 1.59, -3.5, -0.6, 1.5], "optB88-vdW": [0.08, 1.36, -1.1, 1.4, 3.2], "RPBE": [0.05, 1.35, -0.9, 1.5, 3.3], "bonds_at_the_saddle": "C–C 2.11 Å", "log10_prefactor": 13.4}, {"step": "CHCHC* + C* → CCHCHC*", "times": "3/4", "rev-vdW-DF2": [-0.48, 1.35, -1.1, 1.4, 3.2], "r²SCAN+rVV10": [-0.31, 1.56, -3.3, -0.5, 1.5], "optB88-vdW": [-0.5, 1.33, -0.9, 1.5, 3.3], "RPBE": [-0.54, 1.31, -0.7, 1.7, 3.4], "bonds_at_the_saddle": "C–C 2.19 Å", "log10_prefactor": 13.3}, {"step": "2 H* → H2*, with no saddle by assumption", "times": "19/4", "values": "as above"}, {"step": "H2* → H2(g)", "times": "19/4", "values": "as above"}, {"step": "Pt* → Pt(s)", "values": "as above"}]}, "by_thermodynamics": {"about": "Each reactant's most favourable overall reaction by itself or with the film, whatever its rate, among the calculated solids and this network's gases, by rev-vdW-DF2's free energy at 300 °C.", "Pt(CH3)3Cp": {"reaction": "Pt(CH3)3Cp(g) → Pt(s) + 9/2 C(s) + 7/2 CH4(g)", "electronic energy, and free energy at 200, 300 and 400 °C with each gas at 1 bar, in eV": {"rev-vdW-DF2": [-4.91, -6.23, -6.48, -6.71], "r²SCAN+rVV10": [-5.05, -6.37, -6.62, -6.85], "optB88-vdW": [-4.97, -6.28, -6.53, -6.77], "RPBE": [-4.32, -5.64, -5.89, -6.12]}, "agreement": "The functionals agree on the sign at 300 °C, where they differ by up to 0.73 eV, or 11% of its mean size."}, "N2H4": {"reaction": "N2H4(g) → 2 H2(g) + N2(g)", "electronic energy, and free energy at 200, 300 and 400 °C with each gas at 1 bar, in eV": {"rev-vdW-DF2": [-0.21, -1.88, -2.13, -2.38], "r²SCAN+rVV10": [-0.06, -1.73, -1.98, -2.23], "optB88-vdW": [-0.34, -2.0, -2.25, -2.51], "RPBE": [-0.4, -2.07, -2.32, -2.57]}, "agreement": "The functionals agree on the sign at 300 °C, where they differ by up to 0.34 eV, or 16% of its mean size."}}, "decomposition_in_the_gas": {"method": "Single points in Gaussian bases in our DFT code, on PBE0-D3(BJ) structures, for the single steps that a search with the learned potential OrbMol-v2 found likeliest. Saddles have transition-state theory's rates, and bonds that break without one a ceiling, from rejoining at every collision. The rates are for 10 Pa of the vapour in 100 Pa of N2, and are forward ones alone, so less is lost where the products rejoin. Surfaces, chains and routes of several steps aren't counted, and can be far faster. Against 5 measured rates of silanes' and aluminium alkyls' eliminations at high pressure, the rates were off by a mean factor of 18.1 in ωB97M-V, 19.8 in PBE0-D3(BJ) and 86.0 in r²SCAN-D4. As free-energy barriers, in ωB97M-V, 8 differences between them of over 0.2 eV (0.68 on average) were 29% off, and 100% had the right sign. So ωB97M-V missed our pass mark (tenfold, with differences under 50% off and 85% right in sign). No transition metal's rate was checked, nor the slowing at low pressure. These rates aren't in the simulation.", "Pt(CH3)3Cp": {"fastest_at_400_°C": "Pt(CH3)3Cp → Pt(CH3)2Cp + CH3", "doubts": ["The total lacks Pt(CH3)3Cp → Pt(cyclo[CCHCHCHCH])(CH3)2 + CH4, which has no rate but may be faster."], "log10 of a ceiling on the calculated channels' forward rate per second at 200, 300 and 400 °C": {"ωB97M-V": [-4.9, -0.8, 2.1], "PBE0-D3(BJ)": [-4.5, -0.5, 2.4], "r²SCAN-D4": [-3.4, 0.5, 3.2], "ωB97M(2)": [-6.5, -2.1, 1.0], "CCSD(T)": [-6.0, -1.7, 1.3]}}, "N2H4": {"fastest_at_400_°C": "N2H4 → 2 NH2", "doubts": ["The total lacks N2H4 → NHNH + H2, which has no rate but may be faster."], "log10 of a ceiling on the calculated channels' forward rate per second at 200, 300 and 400 °C": {"ωB97M-V": [-16.7, -11.6, -8.0], "PBE0-D3(BJ)": [-16.1, -11.1, -7.6], "r²SCAN-D4": [-13.5, -9.0, -5.9], "ωB97M(2)": [-16.8, -11.7, -8.1], "CCSD(T)": [-15.6, -10.7, -7.3]}}}}, "simulated_growth": {"about": "Simulated every 25 °C. Growth is the metal's atoms a nm² in the last cycle, and counts from 0.15. It's unlimited, as in chemical vapour deposition, if it's over 30 or if a dose of the precursor by itself still deposits over a quarter as much after 200 to 1,900 s of it, on the shared steps, which lack any traps or routes that this cycle's add. That deposit may then still be changing, by tenfold or more. What one reactant deposits otherwise is named at about that share, and etching is a net loss of the metal. Such rates assume an endless supply of gas. Self-limited growth needn't be saturated, since the cycle may clear the residues that stop a reactant by itself. A window is where growth is self-limited, the metal's share of the deposit is within 9 at.% of the film's, the precursor doesn't go on depositing with its residues, and no foreign solid is named. One is named only if it's favoured at the end of every dose (in unlimited growth, of the precursor's), among the elements and the incomplete set of compounds, nearly all binary, that were calculated. The face also has to hold over one atom a nm² of each of its foreign elements, even if only in whole ligands, so a solid may be favoured within a window too. Of several, the one that gains most for each of its atoms is named, though another may be more stable. Where the cycles swing, and no solid passes that test in all of them, one that passes it in over half of them is named. All four functionals put every checked deposition from a halide, a carbonyl or RuO4 too far uphill, by about half of its enthalpy's mean size, so a lack of growth, or etching, may be false even where they agree.", "doubt": "As the precursor lands, a ligand already lets go of much of its hold on the metal, so its binding includes that, and its first barriers aren't those of the whole molecule. Whether a search finds such a form is partly chance, and can make similar precursors' binding differ by over 2 eV. The precursor's carbon has no sink in the model's main runs, so any that stays shuts the face, and limits the growth by assumption. A lack of deposition by the precursor alone, or a window's upper end, is therefore no sign that it's stable. In the other limit, if its carbon can also become graphite with no barrier, which may be too easy, the precursor alone first goes on depositing at 425 °C in rev-vdW-DF2. Only bare C atoms and chains become graphite, so any other fragments can jam the face, and delay that by over 100 K. At 400 °C in optB88-vdW the cycles don't settle, but swing, and their mean is given. Such swings need the model's uniform layer, and may not be real. Whether rev-vdW-DF2 has a window rests on which adsorbates are assumed to crowd each other.", "rev-vdW-DF2": {"outcomes": {"50 to 75 °C": "no growth of Pt, with solid C favoured", "100 to 150 °C": "self-limited growth, with solid C favoured", "175 to 350 °C": "no growth of Pt, with solid C favoured", "375 to 650 °C": "self-limited growth"}, "°C": [100, 150, 200, 250, 300, 350, 400], "Pt in a cycle": [0.16, 0.25, 0, 0, 0, 0.012, 2.2], "Pt from the precursor alone, with no sink for its carbon": [0.0077, 0.011, 0.0077, 0, 0, 0, 0], "Pt from the precursor alone, if its residues can form solids, and its carbon graphite, with no barrier": [0.017, 0.027, 0.0063, 0, 0, 0.014, 0], "still_changing_in_the_last_cycle": "150 to 175 °C", "earlier_cycles_that_did_grow_where_the_last_doesn't,_if_ten_or_more": {"175 °C": 45, "200 °C": 13}, "C left in broken ligands by its first dose": [4.6, 3.4, 5.6, 12, 15, 16, 16], "at_75_°C_where_the_cycles_give_no_growth": {"left_on_each_nm2": {"CH*": 2.6, "NH*": 2.2, "(Cp)*": 1.1, "H*": 0.17}, "most_limiting_step": "NH2NH* → NHNH* + H*, in the dose and purge of N2H4. Its barrier on the bare face is 0.96 eV. Made ten times faster both ways, it raises the growth a few cycles later from 0.061 to 0.11, the most of 30 tried that pile up no residue. Over the last 20 of 200 more cycles the mean growth is 0.095 with that haste, and 0.062 without."}}, "r²SCAN+rVV10": {"outcomes": {"50 to 100 °C": "no growth of Pt, with solid C favoured", "125 to 175 °C": "self-limited growth, with solid C favoured", "200 to 300 °C": "no growth of Pt, with solid C favoured", "325 °C": "self-limited growth, with solid C favoured", "350 to 650 °C": "self-limited growth"}, "°C": [100, 150, 200, 250, 300, 350, 400], "Pt in a cycle": [0.13, 0.29, 0.027, 0, 0, 2.2, 2.4], "Pt from the precursor alone, with no sink for its carbon": [0.013, 0, 0, 0, 0, 0, 0], "Pt from the precursor alone, if its residues can form solids, and its carbon graphite, with no barrier": [0.028, 0.099, 0.014, 0, 0.026, 0.011, 0], "still_changing_in_the_last_cycle": "175 to 225 °C", "earlier_cycles_that_did_grow_where_the_last_doesn't,_if_ten_or_more": {"100 °C": 14, "200 °C": 30, "225 °C": 14}, "C left in broken ligands by its first dose": [3.9, 4.2, 7.0, 13, 16, 16, 17], "at_100_°C_where_the_cycles_give_no_growth": {"left_on_each_nm2": {"H*": 2.6, "(Cp)*": 2.4, "NH*": 1.3}, "most_limiting_step": "Pt(CH3)3(Cp)* → Pt(CH3)3* + (Cp)*, in the dose and purge of Pt(CH3)3Cp. Its barrier on the bare face is 0.49 eV. Made ten times faster both ways, it raises the growth a few cycles later from 0.13 to 0.32, the most of 32 tried that pile up no residue. Over the last 20 of 200 more cycles the mean growth is 0.29 with that haste, and 0.12 without."}}, "optB88-vdW": {"outcomes": {"50 to 100 °C": "no growth of Pt, with solid C favoured", "125 °C": "self-limited growth, with solid C favoured", "150 to 375 °C": "no growth of Pt, with solid C favoured", "400 °C": "self-limited growth, with solid C favoured", "425 to 650 °C": "self-limited growth"}, "°C": [100, 150, 200, 250, 300, 350, 400], "Pt in a cycle": [0.098, 0.1, 0, 0, 0, 0, 0.35], "Pt from the precursor alone, with no sink for its carbon": [0.011, 0, 0, 0, 0, 0, 0.0087], "Pt from the precursor alone, if its residues can form solids, and its carbon graphite, with no barrier": [0.01, 0, 0.0058, 0.02, 0, 0, 0.0066], "still_changing_in_the_last_cycle": "150 to 175 °C", "earlier_cycles_that_did_grow_where_the_last_doesn't,_if_ten_or_more": {"150 °C": 64, "175 °C": 22, "200 °C": 12}, "where_the_layer_swings_from_cycle_to_cycle_so_that_the_last_ones'_mean_is_given": "400 °C", "C left in broken ligands by its first dose": [7.6, 4.7, 8.1, 14, 17, 16, 16], "at_100_°C_where_the_cycles_give_no_growth": {"left_on_each_nm2": {"CH3C*": 1.7, "CH2C*": 1.7, "N*": 1.6, "CH*": 1.2}}}, "RPBE": {"outcomes": {"50 to 650 °C": "no growth of Pt"}, "°C": [100, 150, 200, 250, 300, 350, 400], "Pt in a cycle": [0, 0, 0, 0, 0, 0, 0], "Pt from the precursor alone, with no sink for its carbon": [0, 0, 0, 0, 0, 0, 0], "Pt from the precursor alone, if its residues can form solids, and its carbon graphite, with no barrier": [0, 0, 0, 0, 0, 0, 0], "C left in broken ligands by its first dose": [0, 0, 0, 0, 0, 0, 0], "at_400_°C_where_the_cycles_give_no_growth": {"left_on_each_nm2": {"N*": 2.5}, "most_limiting_step": "Pt(CH3)3(Cp)* → Pt(cyclo[CCHCHCHCH])(CH3)3* + H*, in the dose and purge of Pt(CH3)3Cp. Its barrier on the bare face is 0.57 eV. Made ten times faster both ways, it raises the growth a few cycles later from 2.1e-06 to 2.1e-05, the most of 44 tried that pile up no residue. Over the last 20 of 200 more cycles the mean growth is 2.1e-05 with that haste, and 2.1e-06 without."}}, "rev-vdW-DF2, if every adsorbate crowds every other": {"50 to 450 °C": "no growth of Pt, with solid C favoured", "475 to 500 °C": "self-limited growth, with solid C favoured", "525 to 650 °C": "self-limited growth"}}, "one_simulated_cycle": {"about": "Cycle 3 of rev-vdW-DF2's simulation at 400 °C, on each nm². Only the largest amounts are given.", "doses": [{"dose": "Pt(CH3)3Cp", "gases_given_off_less_taken_up": {"H2(g)": 9.8, "HCN(g)": 3.4, "Pt(CH3)3Cp(g)": -2.2, "CH4(g)": 0.28}, "left_after_its_purge": {"CCHCHC*": 3.0, "C*": 0.49, "N*": 0.46, "CCHCHCHC*": 0.34}}, {"dose": "N2H4", "gases_given_off_less_taken_up": {"H2(g)": 1900000, "N2H4(g)": -1000000, "N2(g)": 890000, "NHNH(g)": 150000, "NH3(g)": 22000, "HCN(g)": 14}, "left_after_its_purge": {"N*": 3.8}}]}, "simulated_window_up_to_400_°C": {"rev-vdW-DF2": "375 to 400 °C", "r²SCAN+rVV10": "350 to 400 °C", "optB88-vdW": "none", "RPBE": "none", "agreement": "The functionals disagree on whether there is one.", "rev-vdW-DF2, if every adsorbate crowds every other": "none", "what the precursor's own deposition leaves of each window if its carbon can also become graphite with no barrier": {"rev-vdW-DF2": "375 to 400 °C", "r²SCAN+rVV10": "350 to 400 °C"}, "caveat": "Within rev-vdW-DF2's window, a long dose of the precursor by itself favours solid C. It might go on decomposing on that solid, which the model can't show, so a real window may end far lower.", "solids_within_a_cycle": "At 400 °C rev-vdW-DF2 favours solid C after Pt(CH3)3Cp, by 0.96 eV an atom. The model keeps such atoms on top, for another dose to remove, so a real film may be less pure, or that solid.", "self-limited growth, without the window's other conditions": {"rev-vdW-DF2": "100 to 150 and 375 to 400 °C", "r²SCAN+rVV10": "125 to 175 and 325 to 400 °C", "optB88-vdW": "125 and 400 °C", "RPBE": "none"}}}